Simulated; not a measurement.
{"formula": "NiCoV4O12", "space_group": "P1", "property": "refractive index and optical absorption", "method": {"name": "r²SCAN+U by independent particles, moved to HSE06's gap, without excitons, local fields, phonons or spin–orbit coupling", "program": "dft", "known_error": "We have no test on magnets, and in our tests on 54 other crystals with direct gaps over 1.2 eV, it missed the refractive index measured below the gap by 3% on average."}, "notes": ["In a magnet one shift for all transitions is crude, and those within an ion's own shell, which colour many such crystals, are missing.", "The onsets share the error of HSE06's gap. In our tests on 44 magnetic insulators of 3d metals, HSE06 missed the measured gap, mostly an edge of absorption, by 0.7 eV on average, and was usually too wide.", "Coordinates of k are in the reciprocal axes of the conventional cell.", "The remaining notes are on the crystal's structure and ground state.", "In our tests on oxides, the gap in r²SCAN with a U missed measured ones by 0.5 eV on average, and was about as often too wide as too narrow.", "r²SCAN+U can choose the wrong magnetic order, or give one to a crystal that really has none.", "With a U, an order of the d orbitals can distort a crystal far more than it really does."], "caution": "The crystal's structure or ground state is in some doubt; see the notes after the results.", "structure": {"cell": {"a": 5.765, "b": 6.669, "c": 6.68, "alpha": 83.71, "beta": 74.64, "gamma": 74.41}, "sites": [["Ni", "1a", 0, 0, 0], ["Co", "1a", 0.4986, 0.1683, 0.8318], ["V", "1a", 0.008, 0.8795, 0.5273], ["V", "1a", 0.4943, 0.2857, 0.3044], ["V", "1a", 0.5063, 0.6967, 0.711], ["V", "1a", 0.9907, 0.4718, 0.1236], ["O", "1a", 0.0267, 0.9965, 0.2958], ["O", "1a", 0.1058, 0.2803, 0.9519], ["O", "1a", 0.1953, 0.4321, 0.2881], ["O", "1a", 0.3053, 0.7298, 0.5449], ["O", "1a", 0.384, 0.8893, 0.8815], ["O", "1a", 0.4777, 0.165, 0.5341], ["O", "1a", 0.527, 0.4655, 0.8295], ["O", "1a", 0.6135, 0.1167, 0.1107], ["O", "1a", 0.6935, 0.4533, 0.2708], ["O", "1a", 0.8043, 0.7149, 0.5659], ["O", "1a", 0.8947, 0.0502, 0.7195], ["O", "1a", 0.9715, 0.7039, 0.0074]], "relaxed_in": "r²SCAN+U (U = 2.4 eV on Ni, 2.3 eV on Co and 1 eV on V)", "starting_structure": "a calculated one from the Materials Project"}, "values": {"refractive_index_at_long_wavelengths": 2.16, "electronic_permittivity": 4.66, "refractive_index_at_589_nm": 2.27, "refractive_index_at_589_nm_by_polarisation": {"along a": 2.16, "at 43° from b": 2.3, "at 45° from c": 2.33}, "birefringence_at_long_wavelengths": 0.15, "birefringence_at_589_nm": 0.169, "abbe_number": 14, "onset_of_direct_absorption_at_1_per_μm_eV": 3.31, "onset_above_band_gap_eV": 0.11, "onset_of_direct_absorption_at_10_per_μm_eV": 3.83, "direct_absorption_at_589_nm_per_μm": 0, "efficiency_of_an_ideal_solar_cell_0.5_μm_thick_by_direct_absorption_percent": 2.2}, "ground_state": {"method": "r²SCAN+U", "program": "dft", "energy_above_hull_meV_per_atom": 0, "magnetic_order": "ferromagnetic", "kind_of_order_is_decided_in_this_method": false}, "notes_on_the_results": {"notes": ["Every transition is moved up by 0.81 eV, which makes the least direct gap 3.26 eV, as in HSE06. The band gap in HSE06 is 3.20 eV, and without a phonon or the flip of a spin nothing is absorbed between the two.", "The transition across r²SCAN+U's least direct gap, at a point near k = (0.24, 0, −0.07), is weak: its Kane energy 2|p|²/m is 0.01 eV, as a mean over polarisations. The first transition at that point whose mean Kane energy is 1 eV or more lies 1.51 eV higher.", "The polarisations' onsets lie close together: their spread, from where one reaches 1 per μm to where all do, is 0.05 eV.", "Up to 10 eV, the mean ε₂, smoothed, has peaks of 5.9 at 5.2 eV, 5.3 at 5.8 eV and 5.1 at 8.4 eV.", "The remaining notes are on the crystal's structure and ground state.", "The crystal's structure is within 0.1 Å of space group C2.", "The crystal's relaxation began in space group C2 with 18 atoms in the primitive cell, and didn't keep that symmetry.", "The magnetic order is undecided, since the lowest states are too close to rank with confidence.", "The gap depends on the order: in r²SCAN+U and on the same k-points, another state, with opposed spins and no net moment, has a gap that is 0.08 eV wider."]}, "run_times": {"this_property": ["HSE06 single point with band energies (18 atoms, 36 k-points, bands at 2 k-points, spin-polarised): 17 min on 16 vCPUs (AMD EPYC).", "r²SCAN+U single point with independent-particle optics, 2 runs (18 atoms, 256 k-points, spin-polarised): 6.4 min (1 k-point for the optics, 56 empty bands) and 31 min (83 empty bands) on 16 vCPUs (AMD EPYC).", "Together these used 15 vCPU-hours."]}}